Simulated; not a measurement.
{"formula": "AlPS4", "space_group": "P-42c", "property": "lattice thermal conductivity", "of": {"temperature_K": 600}, "method": {"name": "the phonons' Boltzmann equation with three-phonon, four-phonon and isotope scattering, and wave-like tunnelling between branches, on forces from r²SCAN+rVV10", "program": "The DFT code, phono3py 4.13 and FourPhonon 1.3, with our own scripts for the force constants", "known_error": "In our test of r²SCAN+rVV10 near 300 K on 14 crystals of layers or chains, and none of molecules, it was typically a factor of 1.4 from the measured value, and mostly too high."}, "notes": ["The crystal is taken as perfectly ordered, and any mixing of its elements on one kind of site, as in a solid solution, would usually lower the conductivity, and greatly if their masses differ widely.", "The conductivity is a mean over directions, for the perfect lattice as it is at 0 K, whether or not that survives to this temperature.", "The force constants were fitted to the forces in 118 randomly displaced supercells, with Born charges found by perturbation theory with r²SCAN.", "The strongest bonds set the cubic forces' share, which says little of a loosely held atom.", "The carriers' medians are weighted by the heat that each mode carries, and that of the free path needn't be the product of the other two. These medians follow whichever modes still carry the heat, so more scattering can raise them.", "Branches are counted from the lowest at each wavevector.", "The phonons' mesh has 847 wavevectors, and a listed mode's share of the heat is that of all its equivalent wavevectors together. The modes nearest Γ also stand for the longer waves that the mesh misses, so their shares, and those of the lowest frequencies, depend on the mesh. The four-phonon rates are sampled at random, so the lifetime and share of a mode that is scattered mostly that way can be far off.", "Tunnelling between branches is in the conductivity, and is left out of the shares of the heat and of the medians.", "The grains' walls are taken to scatter every phonon.", "Wavevectors q are in the reciprocal axes of the conventional cell.", "The remaining notes are on the crystal's structure and ground state.", "The gap in r²SCAN+rVV10 is typically 20 to 30% too narrow, by our tests."], "caution": "Some of these results are doubtful; see the notes after them.", "values": {"conductivity_W_per_m_K": 2.3, "conductivity_by_axis_W_per_m_K": {"a": 3.2, "b": 3.2, "c": null}, "isotopically_pure_conductivity_W_per_m_K": 2.3, "conductivity_in_100_nm_grains_W_per_m_K": 2.1, "frequency_below_which_heat_is_carried_in_100_nm_grains_cm-1": {"50%": 194, "90%": 325}, "percent_of_heat_by_the_lowest_three_branches_in_100_nm_grains": 18, "lattice_thermal_diffusivity_mm2_per_s": 1.4, "isochoric_heat_capacity_MJ_per_m3_K": 1.63, "heat_carriers": {"median_free_path_nm": 6.3, "median_speed_km_per_s": 3.9, "median_lifetime_ps": 1.4, "percent_of_heat_capacity_that_carries_half_the_heat": 4.3}, "frequency_below_which_heat_is_carried_cm-1": {"50%": 194, "90%": 325}, "percent_of_heat_by_frequency_cm-1": {"0 to 50": 18, "50 to 100": 9, "100 to 150": 11, "150 to 200": 18, "200 to 250": 4, "250 to 300": 14, "300 to 350": 17, "350 to 400": 4, "400 to 450": 0, "over 450": 5}, "percent_of_heat_by_branch": {"1": 6, "2": 7, "3": 7, "4": 2, "5": 1, "6": 1, "7 to 36": 76}, "modes_that_carry_the_most_heat": [{"branch": 3, "at": "q = (1/11, 0, 0)", "equivalent_wavevectors": 4, "frequency_cm-1": 29, "speed_km_per_s": 4.6, "lifetime_ps": 11, "percent_of_heat": 1.5}, {"branch": 3, "at": "q = (1/11, 0, 1/7)", "equivalent_wavevectors": 8, "frequency_cm-1": 33, "speed_km_per_s": 4.2, "lifetime_ps": 5.8, "percent_of_heat": 1.2}, {"branch": 2, "at": "q = (2/11, 1/11, 1/7)", "equivalent_wavevectors": 16, "frequency_cm-1": 35, "speed_km_per_s": 3.4, "lifetime_ps": 4.7, "percent_of_heat": 0.9}, {"branch": 2, "at": "q = (2/11, 1/11, 0)", "equivalent_wavevectors": 8, "frequency_cm-1": 32, "speed_km_per_s": 4.0, "lifetime_ps": 6.0, "percent_of_heat": 0.8}, {"branch": 20, "at": "q = (4/11, 2/11, 2/7)", "equivalent_wavevectors": 16, "frequency_cm-1": 305, "speed_km_per_s": 3.9, "lifetime_ps": 3.4, "percent_of_heat": 0.8}, {"branch": 20, "at": "q = (4/11, 2/11, 3/7)", "equivalent_wavevectors": 16, "frequency_cm-1": 305, "speed_km_per_s": 3.9, "lifetime_ps": 3.4, "percent_of_heat": 0.8}, {"branch": 19, "at": "q = (4/11, 1/11, 1/7)", "equivalent_wavevectors": 16, "frequency_cm-1": 259, "speed_km_per_s": 4.9, "lifetime_ps": 2.0, "percent_of_heat": 0.8}, {"branch": 19, "at": "q = (2/11, 1/11, 1/7)", "equivalent_wavevectors": 16, "frequency_cm-1": 306, "speed_km_per_s": 3.9, "lifetime_ps": 3.3, "percent_of_heat": 0.7}], "heat_capacity_weighted_anharmonic_linewidth_percent_of_frequency": 5.0, "that_linewidth_without_four_phonon_scattering_percent": 2.1, "cubic_forces_at_classical_thermal_displacements_percent_of_harmonic": 22, "four_phonon_percent_of_heat_carrying_phonons_scattering": 31, "tunnelling_percent_of_conductivity": 15}, "structure": {"cell": {"a": 5.678, "c": 8.967}, "sites": [["Al", "2a", 0, 0, 0.25], ["P", "2b", 0.5, 0, 0.25], ["S", "8n", 0.2042, 0.2764, 0.6235]], "relaxed_in": "r²SCAN+rVV10", "starting_structure": "a calculated one from the Materials Project"}, "ground_state": {"method": "r²SCAN+rVV10", "program": "dft", "energy_above_hull_meV_per_atom": 0, "magnetic_order": "none"}, "notes_on_the_results": {"notes": ["The lowest value by direction isn't settled, since much of it is tunnelling between modes, which this method overestimates across weakly bound layers or chains. So only the highest counts as a value.", "The conductivity would be 55% higher without four-phonon scattering, and 3% lower in the relaxation-time approximation.", "Our own correction for the longest sound waves, which phono3py's mesh samples poorly, gives 2% of the conductivity.", "Tunnelling isn't calculated again for the mean values without four-phonon scattering, with one isotope of each element and in grains, but is held at 0.34 W/(m K).", "By the fitted force constants, the lowest optical mode at Γ is 67 cm⁻¹, moving the atoms mostly perpendicular to c, with 72% of its kinetic energy on S, 14% on P and 14% on Al; and the lowest mode of the waves that double the cell, at X, is 32 cm⁻¹, moving the atoms mostly perpendicular to c, with 76% of its kinetic energy on S, 12% on Al and 12% on P. Under 40 cm⁻¹ the fit can be off by tens of cm⁻¹, and can hide a weak instability.", "At 600 K its phonons are strongly damped. Heat then also shifts their frequencies, which is left out, and can change the value by a third or more.", "A separate calculation of its harmonic spectrum, by frozen waves, found no imaginary mode at its own wavevectors."]}, "run_times": {"this_property": ["Drawing of randomly displaced supercells: 2 s on 4 vCPUs (AMD EPYC).", "r²SCAN+rVV10 single point, 122 runs: from 4 s (36 atoms, 6 k-points) to 16 s (60 atoms, 2×2×2 k-mesh) on 16 vCPUs (AMD EPYC), summing to 19 min.", "r²SCAN DFPT permittivity and Born charges with their ground state (12 atoms, 36 k-points, further k-points of its own for the field's response): 9 s on 16 vCPUs (Intel Xeon).", "phono3py and FourPhonon, phonon Boltzmann transport with three-phonon scattering and randomly sampled four-phonon processes, after a fit of force constants to given forces (12 atoms, 847 three-phonon q-points): 3.5 min on 16 vCPUs (AMD EPYC).", "Together these used 6.1 vCPU-hours."]}}